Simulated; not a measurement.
{"formula": "Y4C2SeS", "space_group": "P-6m2", "property": "band gap under pressure", "method": {"name": "r²SCAN, from cells of slightly less and more volume with the shape and atoms relaxed, at 0 K", "program": "dft", "known_error": "In our tests of r²SCAN on nine mostly stiff crystals without moments, the gap's dE/d ln V was on average 1.0 eV from the measured one and its dE/dP 7 meV per GPa, though a soft crystal's error per GPa can be many times that."}, "caution": "The crystal's structure or ground state is in some doubt; see the notes after the results.", "structure": {"cell": {"a": 3.738, "c": 13.078}, "sites": [["Y", "2g", 0, 0, 0.3564], ["Y", "2h", "1/3", "2/3", 0.1523], ["C", "2i", "2/3", "1/3", 0.2542], ["Se", "1a", 0, 0, 0], ["S", "1d", "1/3", "2/3", 0.5]], "relaxed_in": "r²SCAN", "starting_structure": "a calculated one from the Open Quantum Materials Database"}, "values": {"gap_slope_with_pressure_meV_per_GPa": -22.4, "gap_slope_with_log_volume_eV": 2.4, "least_direct_gap_slope_with_log_volume_eV": 2.42, "hydrostatic_bulk_modulus_GPa": 107}, "ground_state": {"method": "r²SCAN", "program": "dft", "energy_above_hull_meV_per_atom": 22, "band_gap_eV": 0.25, "magnetic_order": "none"}, "notes_on_the_results": {"notes": ["With 1% less and more volume (steps of 0.01 in ln V), and the shape and atoms relaxed, the pressure changes by +1.09 and −1.05 GPa, which is a bulk modulus of 107 GPa. Each 1% of volume changes a by 0.34% and c by 0.31%.", "The r²SCAN gap changes by −25 meV when squeezed and by +23 meV when stretched, so dE/d ln V is 2.40 eV and dE/dP is −22.4 meV per GPa.", "The least direct gap changes by −25 meV when squeezed and by +23 meV when stretched, so its dE/d ln V is 2.42 eV and its dE/dP is −22.6 meV per GPa.", "The remaining notes are on the crystal's structure and ground state.", "In r²SCAN, a gap as narrow as this crystal's is often half the real one, or less."]}, "run_times": {"this_property": ["r²SCAN relaxation in a fixed cell, 5 runs (8 atoms, 300 k-points): from 13 s (1 step) to 21 s (3 steps) on 4 vCPUs, summing to 84 s.", "r²SCAN single point with band energies, 3 runs (8 atoms, bands at 78 k-points): from 14 s to 16 s (both of those: 243 k-points) on 4 vCPUs (AMD EPYC), summing to 44 s.", "Together these used 8.5 vCPU-minutes."]}}